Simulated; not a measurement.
{"formula": "LaOBr", "space_group": "P4/nmm", "property": "relaxed structure and ground state", "method": {"name": "vdW-DF-cx", "program": "VASP 6.6.1", "in_general": "The crystal is relaxed with density functional theory in VASP, a plane-wave PAW code, using vdW-DF-cx, a nonlocal van der Waals functional, with spin. DFT starts from a learned potential's guess (PET-MAD or PET-OMat) where that lies near the starting structure, and from the starting structure too where the guess goes far. A few collinear magnetic orders are tried wherever a moment survives, and the relaxation keeps the starting symmetry unless such an order lowers it. All this is at 0 K, for perfectly ordered crystals, without zero-point energy, spin–orbit coupling or a Hubbard U. VASP gives the energies, forces and stresses, and our own optimiser moves the atoms and the cell, with the stress corrected for the finite cutoff."}, "structure": {"origin_choice": 2, "cell": {"a": 4.124, "c": 7.339}, "sites": [["La", "2c", 0.25, 0.25, 0.1627], ["O", "2a", 0.75, 0.25, 0], ["Br", "2c", 0.25, 0.25, 0.6362]], "relaxed_in": "vdW-DF-cx", "starting_structure": "a measured one from the Crystallography Open Database", "before_relaxation": {"space_group": "P4/nmm", "origin_choice": 2, "cell": {"a": 4.159, "c": 7.392}, "sites": [["La", "2c", 0.25, 0.25, 0.1622], ["O", "2a", 0.75, 0.25, 0], ["Br", "2c", 0.25, 0.25, 0.6349]]}}, "values": {"volume_Å3_per_atom": 20.8, "density_g_per_cm3": 6.25, "formation_energy_eV_per_atom": -3.106, "band_gap_eV": 3.6, "least_direct_gap_eV": 3.6, "magnetic_order": "none"}, "measured": ["Measured at an unlisted temperature: a = 4.159 Å and c = 7.392 Å (Haeuseler and Jung, Materials Research Bulletin 21, 1291, 1986; COD 1530049). The relaxed volume is 2.4% smaller. In the measured cell, the relaxed fractional coordinates put every atom within 0.01 Å of its measured place."], "notes_on_the_results": {"notes": ["Relaxed LaOBr: space group P4/nmm, 6 atoms in the primitive cell, 20.80 Å³ per atom, 6.25 g/cm³", "Neighbours: La has 4 O at 2.38 Å and 5 Br (4 at 3.27 and 1 at 3.48 Å) [1 more Br at 3.86 Å]. O has 4 La at 2.38 Å. Br has 5 La (4 at 3.27 and 1 at 3.48 Å). The shortest La–La distance is 3.77 Å.", "Formation energy: −3.106 eV per atom, from double hcp La (space group P6_3/mmc), O₂ molecules and solid Br₂ (space group Cmce).", "Magnetism: no moments survive from a start with parallel spins.", "Band gap (vdW-DF-cx): 3.60 eV, direct, at Γ."]}, "run_times": {"this_calculation": ["VASP, vdW-DF-cx single point, 2 runs (6 atoms): 36 s (150 k-points) and 70 s (75 k-points, spin-polarised, light settings) on 16 vCPUs (AMD EPYC).", "The learned potential PET-OMat, finite-difference Hessian to precondition DFT's relaxation (6 atoms): 8 s on 4 vCPUs (Intel Xeon).", "VASP, vdW-DF-cx relaxation (6 atoms, 75 k-points, 5 steps): 2.7 min on 16 vCPUs (AMD EPYC).", "VASP, vdW-DF-cx single point with band energies (6 atoms, 64 k-points, bands at 69 k-points): 57 s on 16 vCPUs (AMD EPYC).", "Together these used 87 vCPU-minutes."]}}